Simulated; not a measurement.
{"material": "amorphous SiO₂/largely crystalline HfO₂ with an oxide layer of 75% P and 25% In", "family": "dipole layers between amorphous silica and largely crystalline hafnia", "design": {"dopant": "P", "codopant": "In", "share": 25}, "added_cations_1e14_per_cm2": {"In": 1.81, "P": 5.44}, "method": "Learned potentials made this structure. NEP89 quenched the two films, and PET-MAD relaxed them, and then, with every mass set to 25 u, melted the middle of the stack at 5000 K, held it at 3200 K for 4.5 ps, cooled it to 1400 K in 9 ps and then to 100 K, and relaxed it. r²SCAN at 500 eV (PAW, Γ point, dipole correction) then relaxed it for up to 12 steps, towards 0.12 eV/Å. Atoms tagged 0 stayed where the potentials put them, and those tagged 2 moved as one body. The undoped stacks' and crystalline oxides' values were calculated beforehand in the DFT code, with the same PAW files. A threshold shift is the vacuum step of a blank, which is the same stack with a layer of HfO₂, less this stack's. In trials with P alone, no chain of bonds joined the silica to the hafnia in 3 of 16 cells. The shift of such a cell is that of two separate faces with the oxide between them, and not of a bonded gate stack.", "check_against_measurements": "This method missed its check: for six elements, differences between mean shifts were 0.32 V off, where 0.25 was allowed and predicting no change gives 0.44. That supports a large change's direction, and not its size. The other quantities are unchecked. No measured shift was compared for In. No measured shift was compared for P.", "limits": "There is no silicon channel, gate metal or fixed charge, and the layer was put at the interface by hand. The potentials have no explicit long-range electrostatics. PET-MAD's energies favour large dipoles more than r²SCAN's do, so it probably exaggerates differences between layers. The slab's free faces can set its gap. The melt's height is fixed by an assumed volume for each oxide, which the added thickness mostly repeats.", "note": "This is one small glass. Its step scatters from glass to glass by 0.6 to 1.2 V, depending on the layer, so only the mean of many is a prediction. A state's shares are as the DFT code divides it among the atoms, and another division would give other shares.", "zero_of_the_shifts": "The blank only adds HfO₂ to HfO₂, which should shift nothing, yet its vacuum step lies 0.26 ± 0.05 V from that of the stack with no layer, for an unknown cause. So the zero of these shifts is unsure by about that much, and those from the blank were mostly more negative than the measured ones.", "threshold_shift_of_all_cells_V": {"mean": -0.354, "standard_error": 0.098, "cells": 124, "mean_from_the_stack_with_no_layer": -0.081}, "r2SCAN": {"vacuum_step_hafnia_less_silica_eV": -1.43, "slab_gap_eV": 3.982, "highest_filled_state_shares": {"Si": 0.0, "O": 0.95, "Hf": 0.05, "P": 0.0, "In": 0.0}, "lowest_empty_state_shares": {"Si": 0.0, "O": 0.46, "Hf": 0.27, "P": 0.01, "In": 0.26}, "threshold_shift_V": -0.263, "largest_force_left_eV_per_angstrom": 0.614, "dopants": {"In": {"effective_coordination_number": 4.86, "oxygen_bond_angstrom": 2.146, "share_of_its_oxygens_on_Si": 0.1, "share_of_its_oxygens_on_Hf": 0.6}, "P": {"effective_coordination_number": 3.97, "oxygen_bond_angstrom": 1.537, "share_of_its_oxygens_on_Si": 0.12, "share_of_its_oxygens_on_Hf": 0.71}}, "Si_O_Si_bridges": 45, "oxygens_on_one_Si": 6, "O_O_bonds": 0}, "structure_from_the_learned_potentials": {"cell_angstrom": [10.5, 10.5, 30.0], "elements": "Si O O O O O Si O O O O O Si Si O Si O O O Si O O O Si O Si Si Si O O Si Si O Si Si Si O O O Si Si O Si O O Si O O O O O Si O Si O O O O Si O Si O Si O O O O O O O O O O O O O O O Hf Hf O O O O O Hf Hf Hf Hf O O O O O O O Hf O Hf Hf O Hf O Hf Hf O O O O O Hf O O O O O O Hf O O O Hf O O Hf Hf O Hf O O Hf O Hf Hf O Hf O O O O O O Hf Hf O O O P O In O O O P O O O O O In O O O P O P O P P O", "tags": "11011111001111111000010010000111011000100000100000101010101000101110011111122212122121211121221121222221222111211212211212111112221221221112221111111111111111111111111111", "positions_angstrom": [[10.413, 3.108, 11.237], [0.48, 2.499, 12.656], [5.498, 1.942, 7.831], [5.611, 7.805, 11.899], [7.967, 1.842, 12.339], [3.714, 8.027, 9.903], [2.619, 6.908, 9.48], [2.147, 4.467, 16.956], [8.62, 5.064, 6.731], [3.021, 6.167, 8.037], [2.875, 1.259, 12.342], [6.748, 4.006, 11.04], [5.023, 8.638, 10.625], [6.722, 2.864, 12.225], [0.854, 5.563, 12.96], [7.337, 4.96, 14.389], [7.829, 6.39, 11.709], [2.45, 4.68, 5.828], [6.457, 4.384, 8.06], [3.416, 8.642, 6.292], [3.221, 0.674, 7.471], [8.212, 5.663, 9.322], [1.993, 8.897, 7.088], [6.089, 3.212, 7.008], [0.344, 5.981, 15.675], [8.752, 9.887, 7.353], [2.376, 6.126, 6.522], [6.188, 8.374, 7.843], [5.011, 3.895, 6.005], [3.797, 1.654, 9.934], [1.846, 4.971, 11.796], [4.194, 1.122, 11.41], [9.232, 0.253, 6.054], [7.985, 5.052, 10.801], [10.342, 6.012, 14.157], [0.744, 7.982, 7.614], [3.233, 3.182, 7.824], [9.786, 8.64, 7.526], [1.158, 7.577, 9.154], [7.53, 5.58, 7.847], [8.826, 3.444, 6.632], [0.48, 1.343, 7.671], [0.002, 1.269, 6.111], [3.533, 9.895, 5.262], [2.59, 6.053, 10.868], [3.462, 3.5, 6.224], [7.404, 2.807, 6.161], [4.726, 8.61, 7.225], [8.807, 0.345, 8.672], [3.287, 2.171, 5.317], [6.462, 6.254, 13.922], [3.953, 1.818, 8.372], [1.087, 4.069, 10.678], [2.821, 0.724, 5.864], [2.782, 3.901, 12.596], [9.991, 2.781, 5.704], [5.35, 2.034, 12.053], [9.069, 2.975, 8.174], [6.881, 7.231, 12.703], [6.768, 6.92, 7.425], [9.789, 1.638, 8.731], [0.836, 6.633, 6.684], [2.095, 2.484, 13.078], [7.237, 9.408, 7.179], [4.682, 10.096, 11.228], [10.226, 1.863, 10.244], [9.205, 4.158, 11.357], [3.229, 7.18, 5.611], [1.272, 0.677, 5.35], [8.91, 5.22, 14.089], [6.747, 3.652, 13.662], [6.152, 8.63, 9.449], [0.453, 2.669, 17.166], [2.782, 5.31, 21.028], [8.504, 1.695, 21.033], [9.956, 5.354, 24.689], [1.899, 5.36, 24.728], [7.467, 3.612, 22.92], [2.322, 2.256, 16.592], [0.751, 0.104, 24.309], [0.681, 4.376, 19.304], [9.994, 3.604, 22.732], [1.9, 8.854, 24.728], [0.742, 8.246, 20.685], [4.701, 5.366, 24.67], [0.468, 10.465, 20.768], [3.332, 8.859, 23.194], [9.75, 9.213, 17.516], [2.352, 3.368, 20.186], [3.216, 2.131, 18.576], [4.702, 1.865, 24.672], [7.336, 7.032, 20.077], [9.993, 7.106, 22.732], [4.742, 7.111, 22.712], [9.682, 10.275, 19.244], [2.182, 10.447, 19.993], [8.584, 5.362, 23.216], [4.231, 5.907, 16.576], [8.584, 1.862, 23.216], [0.752, 7.107, 24.311], [7.47, 7.114, 22.921], [5.992, 0.114, 24.304], [4.701, 8.863, 24.668], [0.401, 5.66, 17.691], [0.753, 3.606, 24.311], [2.213, 0.106, 22.91], [4.741, 3.609, 22.716], [3.638, 8.711, 21.13], [9.79, 7.372, 18.48], [4.523, 7.095, 19.384], [5.994, 3.613, 24.303], [0.804, 2.088, 20.634], [6.013, 9.525, 20.389], [7.141, 5.364, 24.733], [3.507, 1.948, 21.12], [2.216, 3.609, 22.914], [9.957, 8.862, 24.688], [7.694, 0.202, 19.968], [8.819, 5.1, 17.694], [1.903, 1.855, 24.728], [8.592, 9.074, 21.125], [5.994, 7.114, 24.301], [9.027, 5.305, 21.056], [3.783, 9.452, 18.335], [5.722, 7.643, 20.851], [9.301, 7.216, 20.483], [8.886, 2.599, 15.76], [3.333, 1.858, 23.196], [7.144, 1.865, 24.738], [7.466, 0.115, 22.922], [4.865, 7.618, 17.462], [7.141, 8.865, 24.734], [3.332, 5.361, 23.196], [4.112, 0.144, 20.355], [2.213, 7.109, 22.909], [8.584, 8.864, 23.215], [1.908, 6.691, 18.486], [4.214, 3.385, 16.491], [5.866, 1.358, 19.691], [4.74, 0.112, 22.715], [9.961, 1.856, 24.685], [9.992, 0.102, 22.729], [2.437, 7.17, 20.288], [5.254, 2.588, 18.285], [2.754, 0.309, 16.452], [5.746, 1.099, 17.012], [10.063, 7.586, 13.68], [9.562, 2.005, 17.017], [7.743, 8.451, 13.42], [9.596, 3.389, 20.356], [5.838, 9.092, 16.498], [7.274, 0.182, 15.314], [7.618, 10.104, 17.834], [2.725, 9.46, 17.167], [9.637, 10.035, 13.788], [8.801, 2.197, 18.323], [9.878, 0.544, 16.613], [7.055, 4.7, 15.952], [8.972, 8.491, 15.706], [8.616, 1.308, 14.169], [3.238, 8.301, 16.322], [1.256, 9.204, 17.543], [3.991, 4.464, 18.695], [7.33, 5.173, 17.416], [2.123, 2.352, 14.663], [6.619, 10.39, 16.634], [6.689, 6.554, 17.512], [3.647, 4.677, 17.203], [9.097, 8.683, 14.19], [6.611, 4.102, 18.263]]}, "structure_after_r2SCAN": {"cell_angstrom": [10.5, 10.5, 30.0], "elements": "Si O O O O O Si O O O O O Si Si O Si O O O Si O O O Si O Si Si Si O O Si Si O Si Si Si O O O Si Si O Si O O Si O O O O O Si O Si O O O O Si O Si O Si O O O O O O O O O O O O O O O Hf Hf O O O O O Hf Hf Hf Hf O O O O O O O Hf O Hf Hf O Hf O Hf Hf O O O O O Hf O O O O O O Hf O O O Hf O O Hf Hf O Hf O O Hf O Hf Hf O Hf O O O O O O Hf Hf O O O P O In O O O P O O O O O In O O O P O P O P P O", "tags": "11011111001111111000010010000111011000100000100000101010101000101110011111122212122121211121221121222221222111211212211212111112221221221112221111111111111111111111111111", "positions_angstrom": [[10.458, 3.112, 11.189], [0.508, 2.5, 12.622], [5.498, 1.942, 7.831], [5.55, 7.739, 11.844], [8.139, 1.933, 12.308], [3.7, 8.062, 9.859], [2.625, 6.926, 9.455], [2.138, 4.484, 16.669], [8.62, 5.064, 6.731], [3.021, 6.167, 8.037], [2.941, 1.277, 12.329], [6.838, 3.909, 10.925], [5.008, 8.638, 10.599], [6.821, 2.835, 12.175], [0.908, 5.536, 12.825], [7.387, 5.004, 14.277], [7.763, 6.322, 11.647], [2.45, 4.68, 5.828], [6.457, 4.384, 8.06], [3.416, 8.642, 6.292], [3.221, 0.674, 7.471], [8.263, 5.68, 9.282], [1.993, 8.897, 7.088], [6.089, 3.212, 7.008], [0.397, 6.175, 15.44], [8.752, 9.887, 7.353], [2.376, 6.126, 6.522], [6.188, 8.374, 7.843], [5.011, 3.895, 6.005], [3.859, 1.647, 9.937], [1.927, 4.94, 11.706], [4.264, 1.113, 11.408], [9.232, 0.253, 6.054], [8.014, 5.018, 10.732], [10.361, 6.072, 13.94], [0.744, 7.982, 7.614], [3.233, 3.182, 7.824], [9.786, 8.64, 7.526], [1.154, 7.575, 9.153], [7.53, 5.58, 7.847], [8.826, 3.444, 6.632], [0.48, 1.343, 7.671], [0.002, 1.269, 6.111], [3.533, 9.895, 5.262], [2.667, 6.032, 10.805], [3.462, 3.5, 6.224], [7.404, 2.807, 6.161], [4.726, 8.61, 7.225], [8.807, 0.345, 8.672], [3.287, 2.171, 5.317], [6.501, 6.326, 13.909], [3.953, 1.818, 8.372], [1.178, 4.002, 10.613], [2.821, 0.724, 5.864], [2.85, 3.889, 12.537], [9.991, 2.781, 5.704], [5.477, 1.958, 12.027], [9.069, 2.975, 8.174], [6.863, 7.233, 12.614], [6.768, 6.92, 7.425], [9.789, 1.638, 8.731], [0.836, 6.633, 6.684], [2.138, 2.496, 13.024], [7.237, 9.408, 7.179], [4.678, 10.068, 11.248], [10.251, 1.85, 10.233], [9.307, 4.221, 11.26], [3.229, 7.18, 5.611], [1.272, 0.677, 5.35], [8.947, 5.265, 13.937], [6.757, 3.73, 13.543], [6.156, 8.643, 9.445], [0.752, 2.27, 17.319], [2.854, 5.612, 20.73], [8.714, 1.838, 20.659], [10.061, 5.579, 24.326], [2.003, 5.585, 24.365], [7.572, 3.837, 22.557], [2.554, 2.115, 16.467], [0.856, 0.329, 23.946], [0.78, 4.586, 19.052], [10.098, 3.829, 22.368], [2.005, 9.078, 24.365], [0.833, 8.428, 20.309], [4.805, 5.591, 24.307], [0.525, 10.779, 20.399], [3.436, 9.084, 22.83], [9.824, 9.299, 17.132], [2.411, 3.725, 20.074], [3.719, 1.766, 18.182], [4.807, 2.09, 24.308], [7.462, 7.332, 19.688], [10.098, 7.331, 22.369], [4.846, 7.336, 22.348], [9.843, 10.436, 18.814], [2.229, 10.629, 19.607], [8.689, 5.587, 22.853], [4.303, 5.887, 16.484], [8.688, 2.087, 22.852], [0.856, 7.332, 23.947], [7.574, 7.339, 22.557], [6.096, 0.339, 23.94], [4.805, 9.088, 24.304], [0.514, 5.845, 17.414], [0.857, 3.83, 23.947], [2.318, 0.331, 22.547], [4.845, 3.834, 22.352], [3.762, 8.942, 20.742], [9.918, 7.541, 18.154], [4.675, 7.2, 19.025], [6.098, 3.838, 23.94], [0.905, 2.329, 20.38], [6.072, 9.738, 19.84], [7.245, 5.588, 24.37], [3.592, 2.183, 20.733], [2.32, 3.834, 22.55], [10.061, 9.087, 24.324], [7.83, 0.377, 19.546], [8.924, 5.245, 17.562], [2.007, 2.08, 24.365], [8.709, 9.32, 20.756], [6.098, 7.338, 23.937], [9.081, 5.525, 20.716], [3.726, 9.349, 17.923], [5.823, 7.884, 20.458], [9.399, 7.427, 20.133], [9.505, 2.888, 15.501], [3.437, 2.083, 22.833], [7.248, 2.09, 24.375], [7.57, 0.34, 22.558], [4.97, 7.689, 17.11], [7.245, 9.09, 24.371], [3.436, 5.586, 22.832], [4.161, 0.415, 19.864], [2.317, 7.334, 22.545], [8.688, 9.089, 22.851], [2.049, 6.85, 18.132], [4.273, 3.428, 16.265], [6.16, 1.644, 19.443], [4.844, 0.337, 22.351], [10.065, 2.08, 24.321], [10.096, 0.327, 22.366], [2.537, 7.472, 19.91], [5.543, 2.687, 17.955], [2.984, 0.246, 15.938], [6.016, 1.238, 16.684], [10.072, 7.588, 13.316], [9.812, 2.052, 16.76], [7.766, 8.499, 13.154], [9.676, 3.616, 20.048], [5.904, 9.245, 16.144], [7.443, 0.312, 14.934], [7.758, 10.133, 17.456], [2.813, 9.401, 16.645], [9.766, 10.026, 13.385], [8.815, 2.261, 17.898], [9.86, 0.619, 16.101], [7.197, 4.661, 15.85], [9.056, 8.554, 15.353], [9.074, 1.395, 14.037], [3.377, 8.239, 15.841], [1.316, 9.251, 16.926], [3.859, 4.335, 18.5], [7.442, 5.324, 17.243], [2.116, 2.402, 14.602], [6.789, 10.481, 16.246], [6.85, 6.727, 17.118], [3.617, 4.661, 16.988], [9.158, 8.725, 13.836], [6.642, 4.423, 18.182]]}, "run_times": ["melt and quench of 2 cells with the learned potential PET-MAD, 64 runs (170 atoms): 2,141 to 4,055 s each on 4 vCPUs (AMD EPYC, Intel Xeon).", "r²SCAN relaxation, 128 runs (170 atoms): 120 to 1,456 s each on 16 vCPUs (AMD EPYC, Intel Xeon).", "HSE06 single point, 4 runs (170 atoms): 403 to 1,291 s each on 16 vCPUs (AMD EPYC, Intel Xeon)."]}